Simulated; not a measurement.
{"formula": "Fe13O14", "space_group": "R-3", "property": "orbital make-up of the electronic states", "method": {"name": "r²SCAN+U (U = 2.5 eV on Fe), with Löwdin's projections of the states", "program": "our DFT code", "known_error": "In our tests on eleven compounds of Cr to Ni, VASP's U, which acts on other orbitals than our DFT code's, gave the d states 1 to 9 points more of the valence edge, in one made the lowest empty state another band's, and moved the d states' centre up by up to 0.4 eV and the anion's p down by up to 0.6 in the five where those were compared, while another choice of orbitals often changes a share by 10 to 60% of itself."}, "notes": ["Our DFT code projects the states on free atoms' orbitals, made orthogonal by Löwdin's method, and our own script averages over energy, so counts and shares are approximate.", "A shell's centre is the mean energy of the middle 80% of its filled states, over all its element's atoms, and its marks are the means around their 10% and 90% points. Its count includes its share of the bonds, so a formally empty shell has one too.", "What a shell has below the lowest energy that is counted, as in the 2s bands of N, O and F, is left out, so its count can be short.", "Energies are from the Fermi level, and states are counted down to −12 eV. A shell may have gaps between its marks, so its centre is a mean and needn't be a level. Weight in a distant band can pull a mark far out, and the centre too.", "The U lowers the filled states of the shell that it acts on and raises the empty ones, so these figures depend on its size.", "Densities of states are of both spins, and are converged to about 5%, except beside narrow peaks and in dips. Those at the Fermi level are averaged over about 0.1 eV, so beside a steep edge they take in its tail.", "The rest of the states lies in shells that aren't named, such as most elements' outer s, or in no orbital, as between the atoms. Most metals' empty p shells aren't projected on, so their neighbours' counts and shares take in part of that weight.", "The remaining notes are on the crystal's structure and ground state.", "r²SCAN+U can choose the wrong magnetic order, or give one to a crystal that really has none."], "caution": "The crystal's structure or ground state is in some doubt; see the notes after the results.", "values": {"filled_shells": {"Fe 3d": {"electrons_per_atom": 6.1, "centre_eV": -4.26, "lower_mark_eV": -7.1, "upper_mark_eV": -0.9}, "O 2p": {"electrons_per_atom": 5.3, "centre_eV": -4.5, "lower_mark_eV": -7.0, "upper_mark_eV": -1.8}}, "states_at_the_fermi_level_per_eV_per_atom": 0.46, "mean_states_per_eV_per_atom_in_ranges_from_the_fermi_level": {"−1.5 to 0 eV": 0.35, "−0.3 to 0 eV": 0.25, "0 to 0.3 eV": 0.12, "0 to 1.5 eV": 0.099}, "shares_at_the_fermi_level_percent": {"Fe 3d": 90, "O 2p": 9, "the rest": 1}, "states_at_the_fermi_level_per_eV_per_atom_of_its_element": {"Fe 3d": 0.85, "O 2p": 0.083}}, "structure": {"cell": {"a": 8.015, "c": 15.023}, "sites": [["Fe", "3a", 0, 0, 0], ["Fe", "18f", 0.0545, 0.2297, 0.6613], ["Fe", "18f", 0.0474, 0.2479, 0.1678], ["O", "6c", 0, 0, 0.2416], ["O", "18f", 0.0416, 0.2256, 0.918], ["O", "18f", 0.0456, 0.2606, 0.4116]], "relaxed_in": "r²SCAN+U (U = 2.5 eV on Fe)", "starting_structure": "a calculated one from the Materials Project"}, "ground_state": {"method": "r²SCAN+U", "program": "our DFT code", "energy_above_hull_meV_per_atom": null, "magnetic_order": "ferrimagnetic"}, "notes_on_the_results": {"notes": ["Within 1.5 eV of the Fermi level the density of states, per eV and atom and averaged over about 0.1 eV, is highest (0.87) at −0.45 eV. It stays above half of that from −0.72 to −0.33 eV. Unaveraged, it is under 0.002, as in a gap or a very light band, from about +0.08 to +1.13 eV.", "The remaining notes are on the crystal's structure and ground state.", "The lowest calculated mixture of competing phases rests on the fitted energy of Fe, with which that metal's compounds are usually off by 0.1 eV for each of its atoms, and seldom by over 0.3. Alloys and other metal-rich compounds of Fe are left out in r²SCAN+U, and one of them might lower the mixture.", "The electrons with a U may settle in several states, and this is the lowest that a search found in this cell.", "The ground state's Fermi level lies less than 0.1 eV below a gap of about 1.1 eV, with 1 hole between them for every 27 atoms.", "The crystal comes out as a metal with its U, which suits insulators: a U favours moments, and an order of charges or orbitals that would open a gap can be missed."]}, "run_times": {"this_property": ["Our DFT code, r²SCAN+U single point with density of states (27 atoms, 6×6×6 k-mesh, 11×11×11 k-mesh for the density of states, spin-polarised): 4.0 min on 16 vCPUs (AMD EPYC)."]}}